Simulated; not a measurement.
{"formula": "LaCuOSe", "space_group": "P4/nmm", "property": "point defect", "of": {"defect": "La on Cu's site"}, "method": {"name": "r²SCAN supercell at one k-point, searched from several starting structures in PBEsol, corrected for its size, and set against HSE06's band edges", "program": "VASP 6.6.1, with our DFT code for the band edges and the permittivity, and pydefect 0.10.1 for the correction", "known_error": "This sort of defect wasn't checked systematically, but donors' levels deeper than 0.1 eV were 0.4 eV from measured ones on average, and anion vacancies' 0.6 eV; formation energies were 0.5 eV off for Schottky and Frenkel pairs, nearly all in halides, and a like calculation of neutral oxygen vacancies was 0.8 eV off."}, "notes": ["Charges from +2 to −4 were calculated, in a supercell of 64 atoms whose images lie 11.5 Å apart. There, at one mean-value k-point, away from Γ, VASP relaxed 31 defect structures with PBEsol, and then, with r²SCAN, the best at each charge that the defect held. A relaxation stops, often at its first step in the second functional, once it is predicted to gain under 4 meV more in the first or 8 meV in the second, and that gain is counted. One that runs out of steps may have up to 50 meV left. The size correction (after Kumagai and Oba) uses a static permittivity of 17 to 21 by axis.", "The remaining notes are on the crystal's structure and ground state.", "r²SCAN puts Cu's and Ag's filled d levels too high, so such a compound's gap is typically 0.6 to 1.1 eV too narrow, and can close."], "caution": "Some of these results are doubtful; see the notes after them.", "structure": {"origin_choice": 2, "cell": {"a": 4.057, "c": 8.815}, "sites": [["La", "2c", 0.25, 0.25, 0.3596], ["Cu", "2a", 0.75, 0.25, 0], ["O", "2b", 0.75, 0.25, 0.5], ["Se", "2c", 0.25, 0.25, 0.8331]], "relaxed_in": "r²SCAN", "starting_structure": "a measured one from the Crystallography Open Database"}, "values": {"stable_charges": null, "transition_levels": null, "formation_energy_with_fermi_level_at_valence_band_top_eV": null, "formation_energy_with_fermi_level_in_mid_gap_eV": null}, "ground_state": {"method": "r²SCAN", "program": "our DFT code", "energy_above_hull_meV_per_atom": 0, "magnetic_order": "none"}, "notes_on_the_results": {"notes": ["The band edges are HSE06's, by our DFT code, 2.7 eV apart. Aligned by the mean electrostatic potential, HSE06's valence-band top lies 0.59 eV below r²SCAN's, and its conduction-band bottom 0.26 eV above r²SCAN's, whose gap is 1.86 eV with the supercell's settings. Unless it is said below, a deep level stays put while those edges move, so its depth changes by that edge's shift.", "The defect's levels aren't settled, since at a charge of −1 a run didn't finish or didn't settle.", "The study goes on without counting those runs of the defect, so none of the numbers below is settled. As the Fermi level rises through the gap, the defect's charge goes from +2 to +1, then 0, then −1, then −2, then −3, then −4. (+2/+1) lies 1.56 eV above the valence-band top and 1.16 eV below the conduction-band bottom. (+1/0) lies 1.63 eV above the valence-band top and 1.09 eV below the conduction-band bottom. (0/−1) lies 1.98 eV above the valence-band top and 0.74 eV below the conduction-band bottom. (−1/−2) lies 2.07 eV above the valence-band top and 0.65 eV below the conduction-band bottom. (−2/−3) lies 2.39 eV above the valence-band top and 0.33 eV below the conduction-band bottom. (−3/−4) lies 2.47 eV above the valence-band top and 0.25 eV below the conduction-band bottom.", "At a charge of +2, it has 4 Se at 2.71 to 2.81 Å and 4 Cu at 3.18 to 3.22 Å, where Cu had 4 Se at 2.51 Å and 4 Cu at 2.87 Å, and lies 0.3 Å off the site, and 2 Cu atoms have moved 0.6 to 0.7 Å away from the defect's site. At a charge of +1, with one unpaired electron and 51% of the atoms' spin on two La and one Cu, it has 4 Se at 2.74 to 2.82 Å and 5 Cu at 3.00 to 3.19 Å, where Cu had 4 Se at 2.51 Å and 4 Cu at 2.87 Å, and one Cu atom has moved 1.0 Å towards the defect's site. At a charge of 0, it has 4 Se at 2.73 to 2.88 Å and 5 Cu at 2.88 to 3.24 Å, where Cu had 4 Se at 2.51 Å and 4 Cu at 2.87 Å, and lies 0.3 Å off the site, and one Cu atom has moved 1.1 Å towards the defect's site. At a charge of −1, with one unpaired electron and 53% of the atoms' spin on two La and two Cu, it has 4 Se at 2.78 to 2.90 Å and 6 Cu at 2.91 to 3.23 Å, where Cu had 4 Se at 2.51 Å and 4 Cu at 2.87 Å, and 2 Cu atoms have moved 1.0 to 1.1 Å towards the defect's site. At a charge of −2, it has 4 Se at 2.80 to 2.92 Å and 6 Cu at 2.90 to 3.25 Å, where Cu had 4 Se at 2.51 Å and 4 Cu at 2.87 Å, and 2 Cu atoms have moved 1.1 to 1.2 Å towards the defect's site.", "Formation energy, not settled: 5.31 eV with the Fermi level in mid-gap (2.59 eV at the valence-band top and 3.82 eV at the conduction-band bottom), under the conditions of growth that favour the defect most, with chemical potentials, counted from the elements at 0 K, of −4.79 eV for La and 0.00 eV for Cu, in equilibrium with elemental Cu, solid La₂O₂Se from the Materials Project and solid La₃CuO₂Se₃ (structure by analogy). Under the conditions that favour it least, it costs 2.00 eV more.", "At a charge of +1 the defect can capture a hole from the valence-band top, which frees 1.56 eV. Its luminescence isn't settled, since its levels aren't, so these numbers are only for information. The atoms then move, by 9.6 amu^½ Å in mass-weighted distance, and give 0.62 eV to phonons, so the emission peaks at 0.94 eV. Of that relaxation, 0.19 eV is the correction for the cell's size, mostly for the ions' polarisation beyond it. The motion and its forces are only those within the cell. By the forces that set off that motion, the phonons' mean energy is 17 meV, and so the Huang–Rhys factor is 36. That makes the band 0.24 eV wide at half its height in the cold, and 0.43 eV at 300 K. The two states' parabolas cross 0.35 eV up, which is the classical barrier to capture without light. Any error in HSE06's gap passes into these energies.", "At a charge of −1 at least one starting structure didn't settle, or rearranged the whole cell, and is left out. Where La has a partly filled d or f shell, its levels are less sure, since r²SCAN misplaces such a shell. The spin isn't settled, since with three unpaired electrons the charge of −3 lies only about 0.03 eV higher than with one; and with no unpaired electrons the charge of −4 lies only about 0.02 eV higher than with two. Much of the conduction-band bottom lies on La, whose 4f levels r²SCAN misplaces, so the defect's levels are less sure than usual. That near the conduction-band bottom, and at so high a charge, (−3/−4) may not lie in the gap at all, given the error of the correction for the cell's size.", "Each charge's spin was chosen at a k-point that splits degenerate levels, and in PBEsol unless another came close there, so a higher one may be the true one. This La has its usual valence at a charge of +2, so at −2, −3 and −4 the last electrons may be trapped on the host's atoms beside it. Only the nearest neighbours are listed, so longer bonds may be left out."]}, "run_times": {"this_property": ["Our DFT code, r²SCAN single point (8 atoms, 64 k-points): 8 s on 4 vCPUs (AMD EPYC).", "Our DFT code, HSE06 single point with band energies (8 atoms, 64 k-points, bands at 2 k-points): 39 s on 16 vCPUs (AMD EPYC).", "Our DFT code, r²SCAN single point with band energies (8 atoms, 128 k-points, bands at 4 k-points): 8 s on 4 vCPUs (AMD EPYC).", "Our DFT code, r²SCAN DFPT Γ-point phonons, permittivity and Born charges with their ground state (8 atoms, 100 k-points, further k-points of its own for the field's response): 32 s on 16 vCPUs (AMD EPYC).", "pydefect, finite-size charge corrections, 35 runs: 2 to 4 s each on 4 vCPUs, summing to 74 s.", "Its runs, timed or not, include those on the perfect crystal, and any on an element, but not those behind its hull of competing phases."]}}